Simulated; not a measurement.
{"formula": "Ag2Au6Sb", "space_group": "Cmmm", "property": "orbital make-up of the electronic states", "method": {"name": "r²SCAN, with Löwdin's projections of the states", "program": "our DFT code", "known_error": "In our tests on 61 crystals, our DFT code and VASP agreed within 0.05 eV on a centre and 1 point on a share nine times in ten, but another choice of orbitals often changes a share by 10 to 60% of itself, and typically moves a centre by 0.1 eV, or by 0.3 for an early metal's d and 0.7 for a metal's p."}, "notes": ["Our DFT code projects the states on free atoms' orbitals, made orthogonal by Löwdin's method, and our own script averages over energy, so counts and shares are approximate.", "A shell's centre is the mean energy of the middle 80% of its filled states, over all its element's atoms, and its marks are the means around their 10% and 90% points. Its count includes its share of the bonds, so a formally empty shell has one too.", "Energies are from the Fermi level, and states are counted down to −12 eV, or −17 for Sb 5s and Sb 5p. A shell may have gaps between its marks, so its centre is a mean and needn't be a level. Weight in a distant band can pull a mark far out, and the centre too.", "Densities of states are of both spins, and are converged to about 5%, except beside narrow peaks and in dips. Those at the Fermi level are averaged over about 0.1 eV, so beside a steep edge they take in its tail.", "These states are calculated without spin–orbit coupling, which would split Au 5d and Sb 5p."], "caution": "Some of these results are doubtful; see the notes after them.", "values": {"filled_shells": {"Ag 4d": {"electrons_per_atom": 9.9, "centre_eV": -4.31, "lower_mark_eV": -5.9, "upper_mark_eV": -2.9}, "Au 5d": {"electrons_per_atom": 9.8, "centre_eV": -4.26, "lower_mark_eV": -6.0, "upper_mark_eV": -2.5}, "Sb 5s": {"electrons_per_atom": 1.8, "centre_eV": -9.64, "lower_mark_eV": -12.4, "upper_mark_eV": -2.4}, "Sb 5p": {"electrons_per_atom": 3.4, "centre_eV": -4.4, "lower_mark_eV": -8.2, "upper_mark_eV": -0.6}}, "states_at_the_fermi_level_per_eV_per_atom": 0.3, "mean_states_per_eV_per_atom_in_ranges_from_the_fermi_level": {"−1.5 to 0 eV": 0.32, "−0.3 to 0 eV": 0.32, "0 to 0.3 eV": 0.28, "0 to 1.5 eV": 0.29}, "shares_at_the_fermi_level_percent": {"Sb 5p": 23, "Au 5d": 20, "Ag 4d": 3, "Sb 5s": 2, "the rest": 53}, "states_at_the_fermi_level_per_eV_per_atom_of_its_element": {"Ag 4d": 0.044, "Au 5d": 0.087, "Sb 5s": 0.047, "Sb 5p": 0.61}}, "structure": {"cell": {"a": 8.119, "b": 14.407, "c": 2.897}, "sites": [["Ag", "4i", 0, 0.1851, 0], ["Au", "4g", 0.1661, 0, 0], ["Au", "8q", 0.1844, 0.3363, 0.5], ["Sb", "2c", 0.5, 0, 0.5]], "relaxed_in": "r²SCAN", "starting_structure": "a calculated one from the Alexandria database"}, "ground_state": {"method": "r²SCAN", "program": "our DFT code", "energy_above_hull_meV_per_atom": 107, "magnetic_order": "none"}, "notes_on_the_results": {"notes": ["Within 1.5 eV of the Fermi level the density of states, per eV and atom and averaged over about 0.1 eV, is highest (0.35) at −1.10 eV. Within 1.5 eV of the Fermi level it is lowest (0.26) at +0.35 eV.", "The rest of the states lies in shells that aren't named, such as most elements' outer s, or in no orbital, as between the atoms. At the Fermi level it is so large that the named shells are a poor description. Most metals' empty p shells aren't projected on, so their neighbours' counts and shares take in part of that weight.", "The remaining notes are on the crystal's structure and ground state.", "The crystal's relaxation began in space group C2/m with 9 atoms in the primitive cell, and ended within 0.03 Å of the higher symmetry of space group Cmmm."]}, "run_times": {"this_property": ["Our DFT code, r²SCAN single point with density of states (9 atoms, 300 k-points, 2,300-point k-mesh for the density of states): 79 s on 16 vCPUs (Intel Xeon)."]}}